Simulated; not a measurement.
{"material": "amorphous Si₉₁Mg₉ oxide", "family": "silicate glasses and oxynitrides", "design": {"base": "Si", "second": "Mg", "second_percent": 9, "third": null, "third_percent": 0, "fourth": null, "fourth_percent": 0, "nitrogen": 0}, "nominal_atomic_percent": {"Mg": 3.09, "O": 65.64, "Si": 31.27}, "method": "One cell of this glass, which learned potentials quenched from the melt and DFT then relaxed. One cell's values scatter about the glass's. Springs kept the hot anions from pairing. So fast a quench leaves more disorder than a real glass has, and the composition may really crystallise or unmix. VASP then calculated the cells in r²SCAN+rVV10 at one k-point, without spin. A cell counts as relaxed if no force is over 0.15 eV/Å. A learned potential proposes how the ions follow a strain or a field, and directions in which it slides are pinned. That can leave one cell's modulus a fifth too high. The moduli are Voigt's averages, an upper bound. Neighbours are counted within 1.32 times the cation's usual distance to its three nearest anions, and their means are over the cations. The mean bond length averages each kind of bond's median. The formation energy is from the elements' crystals and molecules, whose runs had their own cutoff and k-meshes, with no correction. The electrons' responses are plain r²SCAN's. The spectrum is of independent electrons on a finer mesh, with the empty bands raised by HSE06's shift. Tauc's line is fitted where α is 30,000 to 200,000 per cm, and no gap is given where it ends well below the cells' lowest transitions. The index is at 633 nm, from ε∞ in a finite field, with that spectrum's dispersion.", "check_against_measurements": {"summary": "Against measurements on dense films and bulk glasses of oxides and oxynitrides, this method's mean error, and its root-mean-square error in a change, were: density 1% low and 5% (45 cases); Young's modulus 18% low and 21% (29 cases); index 1% high and 3% (34 cases); dielectric constant κ 3% low and 37% (76 cases); Tauc gap 13% low and 23% (31 cases, and 1 with no value). Over amorphous materials of all sorts, they were 1% high and 2% for 50 bond lengths, and 1% high and 13% for 53 coordination numbers. No formation energy or thermal conductivity was compared.", "properties": {"density": {"bar": "met", "least_change_taken_as_resolved": "12%"}, "Young's modulus": {"bar": "missed, with an error in a change of 21% (23% among films), against a bar of 11% and 64% for predicting no change", "least_change_taken_as_resolved": "26%"}, "refractive index": {"bar": "missed, with an error in a change of 4.1% among films, against a bar of 3.5% and 19% for predicting no change", "least_change_taken_as_resolved": "7%"}, "dielectric constant κ": {"bar": "missed, with an error in a change of 37% (45% among films), against a bar of 15% and 90% for predicting no change", "least_change_taken_as_resolved": "57%"}, "Tauc gap": {"bar": "missed, with an error in a change of 23%, against a bar of 9% and 39% for predicting no change", "least_change_taken_as_resolved": "26%"}, "mean bond length": {"bar": "missed, with an error in a change of 2.7% among films, against a bar of 2% and 22% for predicting no change", "least_change_taken_as_resolved": "4%"}, "mean coordination number": {"bar": "missed, with an error in a change of 13% (15% among films), against a bar of 10% and 69% for predicting no change", "least_change_taken_as_resolved": "17%"}}}, "atoms_in_the_cell": {"Mg": 3, "O": 65, "Si": 31}, "density_g_per_cm3": 2.268, "youngs_modulus_gpa": 77.733, "mean_coordination": 4.029, "mean_bond_length_angstrom": 1.649, "formation_energy_ev_per_atom": -2.976, "static_dielectric_constant": 4.118, "refractive_index": 1.477, "tauc_gap_ev": 7.484, "bulk_modulus_gpa": 45.09, "shear_modulus_gpa": 32.05, "electronic_dielectric_constant": 2.157, "hse06_gap_between_levels_at_gamma_ev": 6.231, "failures": [], "structure_from_the_learned_potential": {"cubic_cell_side_angstrom": 11.334, "positions_angstrom": {"Mg": [[1.181, 2.31, 5.228], [10.719, 0.076, 5.954], [10.441, 8.995, 7.711]], "O": [[4.864, 5.939, 9.828], [1.828, 7.039, 0.84], [2.18, 9.574, 1.447], [1.766, 9.283, 4.031], [8.406, 3.013, 10.261], [9.362, 0.828, 2.39], [1.405, 7.311, 5.747], [2.412, 0.354, 2.859], [9.663, 5.449, 4.526], [11.154, 2.826, 2.393], [0.557, 1.135, 9.561], [3.131, 2.421, 5.072], [6.322, 1.393, 10.521], [0.012, 6.053, 2.536], [4.892, 10.526, 8.063], [10.734, 7.909, 4.224], [6.065, 6.146, 0.784], [0.034, 10.544, 2.654], [7.762, 1.28, 7.296], [1.733, 3.152, 8.423], [4.286, 8.083, 0.984], [8.873, 3.056, 3.753], [10.446, 3.123, 8.574], [5.105, 4.488, 2.911], [6.041, 3.849, 10.957], [8.932, 7.108, 2.525], [3.578, 6.983, 7.139], [5.448, 10.328, 10.62], [1.369, 8.265, 8.154], [10.734, 2.965, 11.148], [9.827, 5.272, 10.072], [7.505, 6.254, 9.516], [6.568, 3.213, 8.458], [2.536, 8.9, 10.386], [10.665, 11.284, 0.257], [3.802, 1.472, 7.357], [1.171, 4.465, 0.827], [7.356, 10.325, 8.738], [5.722, 2.725, 6.077], [9.659, 7.572, 8.648], [1.643, 1.806, 0.76], [0.434, 1.387, 6.933], [5.894, 5.952, 7.484], [3.826, 0.9, 9.831], [0.125, 9.601, 6.071], [8.141, 3.705, 6.188], [7.187, 5.151, 4.219], [9.03, 7.523, 11.248], [5.602, 7.093, 3.14], [9.383, 0.397, 9.339], [9.346, 10.551, 7.05], [3.844, 4.703, 0.628], [3.296, 2.781, 2.404], [4.775, 5.724, 5.148], [0.096, 9.945, 9.446], [2.578, 5.362, 2.78], [2.357, 10.681, 8.343], [5.815, 8.225, 8.992], [6.948, 8.469, 1.347], [10.866, 1.403, 4.51], [1.55, 5.722, 7.957], [3.662, 4.258, 7.0], [1.079, 4.065, 5.967], [9.194, 9.588, 1.592], [4.249, 0.789, 0.982]], "Si": [[5.716, 5.637, 3.848], [1.375, 5.771, 1.75], [5.686, 7.501, 1.571], [5.892, 9.818, 9.125], [1.664, 9.487, 9.163], [2.913, 1.397, 1.707], [6.845, 2.85, 10.022], [4.986, 0.541, 10.894], [9.061, 6.708, 9.815], [3.682, 4.311, 2.205], [10.041, 2.024, 3.28], [10.152, 6.602, 3.475], [1.964, 7.092, 7.232], [10.106, 10.888, 1.713], [1.613, 10.276, 2.767], [6.062, 6.635, 8.958], [1.859, 4.291, 7.291], [0.668, 8.556, 5.002], [0.525, 2.992, 0.941], [8.419, 0.001, 8.076], [4.11, 2.604, 6.257], [5.184, 5.157, 11.206], [10.804, 0.053, 10.012], [3.701, 0.247, 8.365], [9.853, 3.664, 9.991], [0.428, 2.173, 8.318], [4.51, 5.742, 6.702], [8.486, 4.323, 4.696], [7.093, 2.738, 6.991], [8.546, 8.138, 1.319], [2.737, 8.35, 0.582]]}}, "structure_relaxed_by_dft": {"cubic_cell_side_angstrom": 11.324, "positions_angstrom": {"Mg": [[1.175, 2.316, 5.232], [10.718, 0.077, 5.956], [10.433, 8.983, 7.695]], "O": [[4.867, 5.923, 9.809], [1.816, 7.037, 0.828], [2.156, 9.576, 1.423], [1.776, 9.249, 4.012], [8.397, 3.001, 10.235], [9.352, 0.838, 2.386], [1.391, 7.289, 5.743], [2.413, 0.346, 2.866], [9.653, 5.462, 4.533], [11.158, 2.821, 2.401], [0.568, 1.132, 9.562], [3.125, 2.418, 5.063], [6.304, 1.387, 10.496], [0.002, 6.056, 2.527], [4.888, 10.517, 8.055], [10.72, 7.912, 4.216], [6.051, 6.145, 0.78], [0.031, 10.536, 2.67], [7.752, 1.287, 7.307], [1.747, 3.144, 8.426], [4.27, 8.079, 0.983], [8.87, 3.067, 3.752], [10.448, 3.118, 8.569], [5.099, 4.485, 2.902], [6.043, 3.842, 10.963], [8.91, 7.105, 2.521], [3.574, 6.981, 7.125], [5.437, 10.307, 10.613], [1.359, 8.257, 8.138], [10.715, 2.946, 11.148], [9.824, 5.26, 10.082], [7.511, 6.244, 9.5], [6.547, 3.225, 8.451], [2.544, 8.896, 10.36], [10.674, 11.269, 0.27], [3.804, 1.479, 7.353], [1.165, 4.46, 0.821], [7.354, 10.315, 8.737], [5.722, 2.73, 6.069], [9.677, 7.555, 8.643], [1.642, 1.794, 0.758], [0.45, 1.382, 6.93], [5.895, 5.945, 7.465], [3.806, 0.881, 9.825], [0.143, 9.596, 6.062], [8.14, 3.71, 6.192], [7.176, 5.144, 4.217], [9.024, 7.521, 11.234], [5.594, 7.092, 3.135], [9.376, 0.403, 9.346], [9.348, 10.546, 7.055], [3.832, 4.696, 0.622], [3.275, 2.783, 2.409], [4.763, 5.71, 5.137], [0.094, 9.935, 9.441], [2.57, 5.367, 2.774], [2.347, 10.668, 8.312], [5.814, 8.211, 8.975], [6.935, 8.471, 1.332], [10.849, 1.405, 4.519], [1.56, 5.713, 7.969], [3.661, 4.254, 6.995], [1.082, 4.068, 5.968], [9.185, 9.584, 1.592], [4.246, 0.789, 0.986]], "Si": [[5.708, 5.633, 3.841], [1.365, 5.77, 1.742], [5.674, 7.503, 1.564], [5.888, 9.804, 9.116], [1.658, 9.479, 9.145], [2.91, 1.393, 1.714], [6.834, 2.846, 10.012], [4.974, 0.531, 10.885], [9.065, 6.695, 9.81], [3.671, 4.31, 2.201], [10.035, 2.029, 3.284], [10.135, 6.604, 3.47], [1.958, 7.079, 7.226], [10.097, 10.882, 1.72], [1.612, 10.261, 2.763], [6.067, 6.621, 8.942], [1.867, 4.285, 7.294], [0.673, 8.542, 4.993], [0.527, 2.982, 0.941], [8.415, 0.006, 8.08], [4.109, 2.606, 6.246], [5.176, 5.147, 11.193], [10.799, 0.054, 10.013], [3.69, 0.246, 8.347], [9.847, 3.653, 9.986], [0.44, 2.168, 8.318], [4.506, 5.738, 6.691], [8.481, 4.331, 4.7], [7.086, 2.745, 6.99], [8.532, 8.136, 1.314], [2.727, 8.348, 0.569]]}}, "run_times": ["melt and quench on the learned potential PET-MAD-S 1.6, 3 runs (99 atoms): 3,686 to 6,703 s each on 4 vCPUs (AMD EPYC, Intel Xeon).", "r²SCAN+rVV10 relaxation in VASP, 6 runs (99 atoms): 235 to 342 s each on 16 vCPUs (AMD EPYC, Intel Xeon).", "r²SCAN response to a field in VASP, 4 runs (99 atoms): 782 to 1,574 s each on 16 vCPUs (AMD EPYC, Intel Xeon).", "r²SCAN+rVV10 force constants in VASP, 4 runs (99 atoms): 446 to 875 s each on 16 vCPUs (AMD EPYC, Intel Xeon).", "r²SCAN+rVV10 elastic constants in VASP, 6 runs (99 atoms): 405 to 844 s each on 16 vCPUs (AMD EPYC, Intel Xeon).", "HSE06 levels in VASP, 4 runs (99 atoms): 158 to 330 s each on 16 vCPUs (AMD EPYC, Intel Xeon).", "r²SCAN optical spectrum in VASP, 4 runs (99 atoms): 366 to 507 s each on 16 vCPUs (AMD EPYC, Intel Xeon).", "melt and quench on the learned potential PET-MAD-S 1.6 (with VASP's single points, to correct its pressure), 3 runs (99 atoms): 7,335 to 9,471 s each on 4 vCPUs (AMD EPYC).", "r²SCAN response to a field in VASP (again, by damped steps, as the Born charges had missed their sum rule), 2 runs (99 atoms): 947 to 1,035 s each on 16 vCPUs (Intel Xeon)."]}